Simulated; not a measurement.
{"formula": "ScV2O6", "space_group": "Cm", "property": "band gap and magnetic moments under pressure", "method": {"name": "r²SCAN+U (U = 1 eV on V), from cells of slightly less and more volume with the shape and atoms relaxed, at 0 K", "program": "dft", "known_error": "In our tests of r²SCAN on nine mostly stiff crystals without moments, the gap's dE/d ln V was on average 1.0 eV from the measured one and its dE/dP 7 meV per GPa, though a soft crystal's error per GPa can be many times that, and those tests say nothing of a magnet's slopes."}, "notes": ["The remaining notes are on the crystal's structure and ground state.", "r²SCAN+U can choose the wrong magnetic order, or give one to a crystal that really has none.", "A U can give moments to a compound with one d electron that really has none, as it does the metal SrVO₃, and VO₂, whose ions really pair."], "values": {"gap_slope_with_pressure_meV_per_GPa": -22.3, "gap_slope_with_log_volume_eV": 2.99, "least_direct_gap_slope_with_log_volume_eV": 2.99, "log_moment_slope_with_log_volume": 0.2, "hydrostatic_bulk_modulus_GPa": 134}, "structure": {"cell": {"a": 9.473, "b": 3.617, "c": 6.552, "beta": 115.88}, "sites": [["Sc", "2a", 0, 0, 0], ["V", "2a", 0.1463, 0, 0.6026], ["V", "2a", 0.7835, 0, 0.3406], ["O", "2a", 0.2289, 0, 0.3635], ["O", "2a", 0.304, 0, 0.8501], ["O", "2a", 0.6087, 0, 0.0609], ["O", "2a", 0.6545, 0, 0.5391], ["O", "2a", 0.9271, 0, 0.2522], ["O", "2a", 0.9847, 0, 0.6646]], "relaxed_in": "r²SCAN+U (U = 1 eV on V)", "starting_structure": "a calculated one from the Alexandria database"}, "ground_state": {"method": "r²SCAN+U", "program": "dft", "energy_above_hull_meV_per_atom": 54, "band_gap_eV": 0.99, "magnetic_order": "antiferromagnetic"}, "notes_on_the_results": {"notes": ["With 2% less and more volume (steps of 0.02 in ln V), and the shape and atoms relaxed, in the same magnetic order, the pressure changes by +2.86 and −2.50 GPa, which is a bulk modulus of 134 GPa. Each 1% of volume changes a by 0.27%, b by 0.26% and c by 0.32%, and the angles too.", "The r²SCAN+U gap changes by −57 meV when squeezed and by +63 meV when stretched, so dE/d ln V is 2.99 eV and dE/dP is −22.3 meV per GPa.", "The gap stays direct, so the least direct gap has nearly the same slope.", "The integral of the spin density's size, which is 0.13 μB per atom, changes by −0.41% when squeezed and by +0.40% when stretched, so d ln m/d ln V is 0.20."]}, "run_times": {"this_property": ["r²SCAN+U relaxation in a fixed cell, 11 runs (18 atoms, 240 k-points, spin-polarised): from 49 s (2 steps) to 2.3 min (9 steps) on 16 vCPUs (AMD EPYC), summing to 20 min.", "r²SCAN+U single point with band energies, 3 runs (18 atoms, 240 k-points, spin-polarised): from 31 s (bands at 55 k-points) to 43 s (bands at 97 k-points) on 16 vCPUs (AMD EPYC), summing to 1.9 min.", "Together these used 5.9 vCPU-hours."]}}